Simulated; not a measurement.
{"formula": "YAl2", "space_group": "Fd-3m", "property": "relaxed structure and ground state", "method": {"name": "PBE0", "program": "dft", "in_general": "The crystal is relaxed with density functional theory in a plane-wave PAW code, using PBE0, a hybrid functional with a quarter of exact exchange, with spin. DFT starts from a learned potential's guess (PET-MAD or PET-OMat) where that lies near the starting structure, and from the starting structure too where the guess goes far. A few collinear magnetic orders are tried wherever a moment survives, and the relaxation keeps the starting symmetry unless such an order lowers it. All this is at 0 K, for perfectly ordered crystals, without zero-point energy, spin–orbit coupling, a Hubbard U or long-range dispersion forces. Here r²SCAN relaxes each crystal first and searches its magnetic orders. PBE0 then relaxes it again on a coarser k-mesh, and its energy is corrected to the usual mesh by the change that r²SCAN shows between the two. In HSE06, where we tested it, that leaves an error of about 2 meV per atom in an insulator, and up to 20 in a metal. Where both functionals give a crystal no moments and a gap of over 0.15 eV, and r²SCAN shows that the coarser mesh displaces its structure, that is corrected in the same way."}, "notes": ["PBE0 began from r²SCAN's result, and ran on a coarser k-mesh. Its energy is corrected to the usual mesh by the change that r²SCAN shows between the two, which in a metal leaves it uncertain by 5 to 20 meV per atom."], "values": {"volume_Å3_per_atom": 20.19, "density_g_per_cm3": 3.92, "formation_energy_eV_per_atom": -0.606, "band_gap_eV": 0.0, "magnetic_order": "none"}, "structure": {"origin_choice": 2, "cell": {"a": 7.855}, "sites": [["Y", "8a", 0.125, 0.125, 0.125], ["Al", "16d", 0.5, 0.5, 0.5]], "relaxed_in": "PBE0", "starting_structure": "a calculated one from the Materials Project", "before_relaxation": {"space_group": "Fd-3m", "origin_choice": 2, "cell": {"a": 7.849}, "sites": [["Y", "8a", 0.125, 0.125, 0.125], ["Al", "16d", 0.5, 0.5, 0.5]]}}, "notes_on_the_results": {"notes": ["Relaxed YAl₂: space group Fd-3m, 6 atoms in the primitive cell, 20.19 Å³ per atom, 3.92 g/cm³", "Neighbours: Y has 12 Al at 3.26 Å and 4 Y at 3.40 Å. Al has 6 Al at 2.78 Å and 6 Y at 3.26 Å [icosahedron].", "Formation energy: −0.606 eV per atom, from hcp Y (space group P6_3/mmc, ferromagnetic in the lowest state that our search found in PBE0, unlike the real metal) and fcc Al (space group Fm-3m).", "Magnetism: no moments. No lower state with moments came from a search in r²SCAN.", "r²SCAN had relaxed the crystal to 20.19 Å³ per atom.", "Band gap (PBE0): none, so it is a metal."]}, "run_times": {"this_calculation": ["r²SCAN single point, 10 runs (6 atoms): from 3 s (7×7×7 k-mesh, light settings) to 12 s (7×7×7 k-mesh, spin-polarised, light settings) on 4 vCPUs (Intel Xeon), summing to 54 s.", "r²SCAN single point, 3 runs (12 atoms, spin-polarised, light settings): from 6 s (256 k-points) to 7 s (216 k-points) on 16 vCPUs (Intel Xeon), summing to 19 s.", "r²SCAN relaxation (6 atoms, 7×7×7 k-mesh, 4 steps): 4 s on 4 vCPUs (Intel Xeon).", "PBE0 relaxation (6 atoms, 5×5×5 k-mesh, 2 steps): 48 s on 16 vCPUs (Intel Xeon).", "Together these used 22 vCPU-minutes."]}}